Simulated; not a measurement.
{"series": "Responses to fields and strains: HfO2 with 3 X on cation sites and 3 anion vacancies, in a cell of 32 formula units, stress-free", "what_changes": "the element X", "about": "These values are gathered from the members' own records, and the series may have further members that aren't given here. A pair of members is compared in the methods that have both. The methods disagree on it if two put it in opposite orders, each by more than any stated margin, and it's otherwise too close to tell if one is within that margin. Signs are counted likewise. A percentage is null where the mean size is within the margin. Agreement between methods doesn't show that they're right.", "quantities": [{"quantity": "the polar phase's mean static permittivity", "methods_and_checks": ["DFT, for one domain at 0 K, from structures that the learned potential PET-MAD proposed. Each functional has its own relaxations. Against measurements, the static permittivity of stress-free cells in r²SCAN+rVV10 had errors of −31 to +145% (8 values) in HfO2 and its alloys and −11 to +27% (6 values) in ZrO2 and its alloys."], "members": [{"member": "Sr", "note": "In every method the polar cell lies 27 to 31% of the way from the pure phase to the tetragonal phase, so its piezoelectric constants can be far from an undistorted one's.", "r²SCAN+rVV10": 26.3, "r²SCAN": 26.6, "HSE06": 35.1}, {"member": "Mg", "r²SCAN+rVV10": 22.0, "r²SCAN": 22.2, "PBEsol": 23.5, "LDA": 24.9, "HSE06": 21.7}, {"member": "Ca", "note": "In every method the polar cell lies 32 to 35% of the way from the pure phase to the tetragonal phase, so its piezoelectric constants can be far from an undistorted one's. Of two searches for the stress-free polar phase, before any neutral vacancy was added, the less distorted cell was kept, which lay 32% of the way to another phase or variant. The other, at 37%, was 10 meV per formula unit lower in r²SCAN+rVV10. The polar phase's ions don't respond linearly to fields of ±1 MV/cm in r²SCAN+rVV10, so its linear values may hold only for much smaller ones.", "r²SCAN+rVV10": 24.8, "r²SCAN": 24.7, "PBEsol": 26.1, "HSE06": 25.8}, {"member": "Ba", "note": "Its own record lists a doubt. Of two searches for the stress-free polar phase, before any neutral vacancy was added, the less distorted cell was kept, which lay 13% of the way to another phase or variant. The other, at 27%, was 37 meV per formula unit lower in r²SCAN+rVV10.", "r²SCAN+rVV10": 22.2, "r²SCAN": 23.4, "PBEsol": 23.7, "LDA": 22.0, "HSE06": 23.1}, {"member": "Be", "note": "In every method the polar cell lies 25 to 28% of the way from the pure phase to the tetragonal phase, so its piezoelectric constants can be far from an undistorted one's. Of two searches for the stress-free polar phase, before any neutral vacancy was added, the less distorted cell was kept, which lay 26% of the way to another phase or variant. The other, at 36%, was 3 meV per formula unit lower in r²SCAN+rVV10.", "r²SCAN+rVV10": 22.0, "r²SCAN": 22.6, "PBEsol": 23.0, "LDA": 22.2, "HSE06": 22.1}, {"member": "Zn", "r²SCAN+rVV10": 21.9, "r²SCAN": 22.3, "PBEsol": 23.3, "LDA": 22.5, "HSE06": 21.9}, {"member": "Cd", "r²SCAN+rVV10": 23.6, "r²SCAN": 24.5, "PBEsol": 23.6, "LDA": 22.3, "HSE06": 22.6}, {"member": "Pb", "r²SCAN+rVV10": 23.1, "PBEsol": 24.7, "LDA": 23.2, "HSE06": 23.3}, {"member": "Ni", "note": "Its own record lists a doubt. In PBEsol the polar phase's gap is under 0.6 eV, where a functional's error in the gap can weigh heavily on the responses.", "r²SCAN+rVV10": 20.5, "r²SCAN": 21.0, "PBEsol": 21.8, "HSE06": 20.7}, {"member": "Co", "r²SCAN+rVV10": 21.7, "r²SCAN": 22.0, "HSE06": 21.5}, {"member": "Mn", "note": "In every method the polar cell lies 32 to 35% of the way from the pure phase to the tetragonal phase, so its piezoelectric constants can be far from an undistorted one's. The polar phase's ions don't respond linearly to fields of ±1 MV/cm in r²SCAN+rVV10, so its linear values may hold only for much smaller ones.", "r²SCAN+rVV10": 28.8, "r²SCAN": 28.7, "PBEsol": 30.0, "HSE06": 29.0}]}, {"quantity": "the polar phase's e33, in C/m²", "methods_and_checks": ["DFT, for one domain at 0 K, from structures that the learned potential PET-MAD proposed. Each functional has its own relaxations. Signs are for an axis along the polarisation, as counted from the fluorite structure. This quantity wasn't checked against measurements in HfO2 or ZrO2."], "members": [{"member": "Sr", "note": "In every method the polar cell lies 27 to 31% of the way from the pure phase to the tetragonal phase, so its piezoelectric constants can be far from an undistorted one's.", "r²SCAN": -0.62, "HSE06": -1.77}, {"member": "Mg", "r²SCAN": -0.8, "PBEsol": -0.9, "LDA": -1.23}, {"member": "Ca", "note": "In every method the polar cell lies 32 to 35% of the way from the pure phase to the tetragonal phase, so its piezoelectric constants can be far from an undistorted one's. Of two searches for the stress-free polar phase, before any neutral vacancy was added, the less distorted cell was kept, which lay 32% of the way to another phase or variant. The other, at 37%, was 10 meV per formula unit lower in r²SCAN+rVV10. The polar phase's ions don't respond linearly to fields of ±1 MV/cm in r²SCAN+rVV10, so its linear values may hold only for much smaller ones.", "r²SCAN": -0.45, "PBEsol": -0.33, "HSE06": -0.32}, {"member": "Ba", "note": "Its own record lists a doubt. Of two searches for the stress-free polar phase, before any neutral vacancy was added, the less distorted cell was kept, which lay 13% of the way to another phase or variant. The other, at 27%, was 37 meV per formula unit lower in r²SCAN+rVV10.", "r²SCAN": -1.72, "PBEsol": -1.65, "LDA": -1.65, "HSE06": -1.92}, {"member": "Be", "note": "In every method the polar cell lies 25 to 28% of the way from the pure phase to the tetragonal phase, so its piezoelectric constants can be far from an undistorted one's. Of two searches for the stress-free polar phase, before any neutral vacancy was added, the less distorted cell was kept, which lay 26% of the way to another phase or variant. The other, at 36%, was 3 meV per formula unit lower in r²SCAN+rVV10.", "r²SCAN": -0.74, "PBEsol": -0.75, "HSE06": -0.78}, {"member": "Zn", "r²SCAN": -0.87, "PBEsol": -0.93, "LDA": -1.08, "HSE06": -0.79}, {"member": "Cd", "PBEsol": -1.0, "HSE06": -0.85}, {"member": "Pb", "r²SCAN": -1.42, "PBEsol": -1.54, "LDA": -1.56, "HSE06": -1.45}, {"member": "Ni", "note": "Its own record lists a doubt. In PBEsol the polar phase's gap is under 0.6 eV, where a functional's error in the gap can weigh heavily on the responses.", "r²SCAN": -0.85, "PBEsol": -0.87}, {"member": "Co", "r²SCAN": -0.88, "HSE06": -0.8}, {"member": "Mn", "note": "In every method the polar cell lies 32 to 35% of the way from the pure phase to the tetragonal phase, so its piezoelectric constants can be far from an undistorted one's. The polar phase's ions don't respond linearly to fields of ±1 MV/cm in r²SCAN+rVV10, so its linear values may hold only for much smaller ones.", "r²SCAN": 0.69, "PBEsol": 0.51}]}, {"quantity": "the polar phase's d33 with its plane clamped, in pm/V", "methods_and_checks": ["DFT, for one domain at 0 K, from structures that the learned potential PET-MAD proposed. Each functional has its own relaxations. Signs are for an axis along the polarisation, as counted from the fluorite structure. This quantity wasn't checked against measurements in HfO2 or ZrO2."], "members": [{"member": "Sr", "note": "In every method the polar cell lies 27 to 31% of the way from the pure phase to the tetragonal phase, so its piezoelectric constants can be far from an undistorted one's. The polar phase's softest strain has a modulus of 60 GPa in r²SCAN+rVV10, 52 GPa in r²SCAN and 2 GPa in HSE06, so the constants d that involve it are uncertain.", "r²SCAN": -2.12, "HSE06": -60.09}, {"member": "Mg", "note": "Its own record lists a doubt. The polar phase's softest strain has a modulus of 56 GPa in r²SCAN+rVV10, 58 GPa in r²SCAN, 52 GPa in PBEsol, 21 GPa in LDA and 56 GPa in HSE06, so the constants d that involve it are uncertain.", "r²SCAN": -1.96, "PBEsol": -2.3, "LDA": -2.98, "HSE06": -1.67}, {"member": "Ca", "note": "In every method the polar cell lies 32 to 35% of the way from the pure phase to the tetragonal phase, so its piezoelectric constants can be far from an undistorted one's. Of two searches for the stress-free polar phase, before any neutral vacancy was added, the less distorted cell was kept, which lay 32% of the way to another phase or variant. The other, at 37%, was 10 meV per formula unit lower in r²SCAN+rVV10. The polar phase's ions don't respond linearly to fields of ±1 MV/cm in r²SCAN+rVV10, so its linear values may hold only for much smaller ones.", "r²SCAN": -0.72, "PBEsol": -0.19, "HSE06": 0.1}, {"member": "Ba", "note": "Its own record lists a doubt. Of two searches for the stress-free polar phase, before any neutral vacancy was added, the less distorted cell was kept, which lay 13% of the way to another phase or variant. The other, at 27%, was 37 meV per formula unit lower in r²SCAN+rVV10.", "r²SCAN": -5.92, "PBEsol": -5.8, "LDA": -5.38, "HSE06": -6.91}, {"member": "Be", "note": "In every method the polar cell lies 25 to 28% of the way from the pure phase to the tetragonal phase, so its piezoelectric constants can be far from an undistorted one's. Of two searches for the stress-free polar phase, before any neutral vacancy was added, the less distorted cell was kept, which lay 26% of the way to another phase or variant. The other, at 36%, was 3 meV per formula unit lower in r²SCAN+rVV10.", "r²SCAN": -2.13, "PBEsol": -2.21, "HSE06": -2.34}, {"member": "Zn", "r²SCAN": -2.21, "LDA": -2.63}, {"member": "Cd", "r²SCAN": -2.37, "PBEsol": -2.77, "LDA": -3.08, "HSE06": -2.17}, {"member": "Pb", "r²SCAN": -4.3, "PBEsol": -4.95, "LDA": -4.76, "HSE06": -4.38}, {"member": "Ni", "note": "Its own record lists a doubt. In PBEsol the polar phase's gap is under 0.6 eV, where a functional's error in the gap can weigh heavily on the responses.", "r²SCAN": -2.29, "PBEsol": -2.53, "HSE06": -1.96}, {"member": "Co", "r²SCAN": -2.21, "HSE06": -1.94}, {"member": "Mn", "note": "In every method the polar cell lies 32 to 35% of the way from the pure phase to the tetragonal phase, so its piezoelectric constants can be far from an undistorted one's. The polar phase's softest strain has a modulus of 46 GPa in r²SCAN+rVV10, 32 GPa in r²SCAN, 27 GPa in PBEsol and 24 GPa in HSE06, so the constants d that involve it are uncertain. The polar phase's ions don't respond linearly to fields of ±1 MV/cm in r²SCAN+rVV10, so its linear values may hold only for much smaller ones.", "r²SCAN": 2.05, "PBEsol": 1.44}]}, {"quantity": "the tetragonal phase's mean static permittivity", "methods_and_checks": ["DFT, for one domain at 0 K, from structures that the learned potential PET-MAD proposed. Each functional has its own relaxations. Against measurements, the static permittivity of stress-free cells in r²SCAN+rVV10 had errors of −31 to +145% (8 values) in HfO2 and its alloys and −11 to +27% (6 values) in ZrO2 and its alloys."], "members": [{"member": "Sr", "note": "In every method the tetragonal cell has distorted with the cell's own period, and only 28 to 33% of the Hf and Zr that could have eight bonds keep them. That can halve its permittivity.", "r²SCAN+rVV10": 26.4, "r²SCAN": 29.0, "PBEsol": 28.0, "LDA": 25.8, "HSE06": 27.0}, {"member": "Mg", "note": "In r²SCAN+rVV10 it's nearer to the cubic phase than to the tetragonal one. In every method the tetragonal cell has distorted with the cell's own period, and only 28 to 33% of the Hf and Zr that could have eight bonds keep them. That can halve its permittivity.", "r²SCAN+rVV10": 25.5, "r²SCAN": 28.0, "PBEsol": 27.3, "LDA": 25.6, "HSE06": 28.0}, {"member": "Ca", "note": "In r²SCAN+rVV10 it's nearer to the cubic phase than to the tetragonal one. In every method the tetragonal cell has distorted with the cell's own period, and only 22 to 33% of the Hf and Zr that could have eight bonds keep them. That can halve its permittivity. In r²SCAN+rVV10 the tetragonal cell would deform if it were wholly free, so its permittivity is only that of a held cell. The other methods weren't tested for that.", "PBEsol": 25.1, "LDA": 25.9, "HSE06": 23.4}, {"member": "Ba", "note": "In every method the tetragonal cell has distorted with the cell's own period, and only 33 to 39% of the Hf and Zr that could have eight bonds keep them. That can halve its permittivity.", "r²SCAN+rVV10": 29.5, "r²SCAN": 33.5, "PBEsol": 31.8, "LDA": 29.4, "HSE06": 33.5}, {"member": "Be", "note": "In every method the tetragonal cell has distorted with the cell's own period, and only 33 to 39% of the Hf and Zr that could have eight bonds keep them. That can halve its permittivity.", "r²SCAN+rVV10": 28.1, "r²SCAN": 29.5, "PBEsol": 27.1, "LDA": 25.3, "HSE06": 26.9}, {"member": "Zn", "note": "In every method the tetragonal cell has distorted with the cell's own period, and only 39 to 44% of the Hf and Zr that could have eight bonds keep them. That can halve its permittivity.", "r²SCAN+rVV10": 23.8, "r²SCAN": 24.6, "PBEsol": 25.3, "LDA": 24.3, "HSE06": 23.6}, {"member": "Cd", "note": "In every method the tetragonal cell has distorted with the cell's own period, and only 39 to 55% of the Hf and Zr that could have eight bonds keep them. That can halve its permittivity. The tetragonal phase's ions don't respond linearly to fields of ±1 MV/cm in r²SCAN+rVV10, so its linear values may hold only for much smaller ones.", "r²SCAN+rVV10": 30.9, "r²SCAN": 29.6, "PBEsol": 31.2, "LDA": 27.9, "HSE06": 35.1}, {"member": "Pb", "note": "In every method the tetragonal cell has distorted with the cell's own period, and only 28 to 33% of the Hf and Zr that could have eight bonds keep them. That can halve its permittivity.", "r²SCAN+rVV10": 30.5, "r²SCAN": 28.6, "PBEsol": 29.7, "LDA": 28.5, "HSE06": 28.3}, {"member": "Ni", "note": "In every method the tetragonal cell has distorted with the cell's own period, and only 22% of the Hf and Zr that could have eight bonds keep them. That can halve its permittivity.", "r²SCAN+rVV10": 21.8, "r²SCAN": 22.4, "HSE06": 21.5}, {"member": "Co", "note": "In every method the tetragonal cell has distorted with the cell's own period, and only 39 to 44% of the Hf and Zr that could have eight bonds keep them. That can halve its permittivity. In PBEsol the tetragonal phase's gap is under 0.6 eV, where a functional's error in the gap can weigh heavily on the responses.", "r²SCAN+rVV10": 24.0, "r²SCAN": 24.7, "PBEsol": 25.4, "HSE06": 23.5}, {"member": "Mn", "note": "In every method the tetragonal cell has distorted with the cell's own period, and only 39% of the Hf and Zr that could have eight bonds keep them. That can halve its permittivity.", "r²SCAN+rVV10": 24.5, "r²SCAN": 25.6, "PBEsol": 26.8, "LDA": 25.3, "HSE06": 24.0}]}, {"quantity": "the monoclinic phase's mean static permittivity", "methods_and_checks": ["DFT, for one domain at 0 K, from structures that the learned potential PET-MAD proposed. Each functional has its own relaxations. Against measurements, the static permittivity of stress-free cells in r²SCAN+rVV10 had errors of −31 to +145% (8 values) in HfO2 and its alloys and −11 to +27% (6 values) in ZrO2 and its alloys."], "members": [{"member": "Sr", "r²SCAN+rVV10": 17.3, "r²SCAN": 17.7, "PBEsol": 18.1, "LDA": 17.2, "HSE06": 17.1}, {"member": "Mg", "r²SCAN+rVV10": 16.2, "r²SCAN": 16.5, "PBEsol": 17.1, "LDA": 16.3, "HSE06": 16.0}, {"member": "Ca", "r²SCAN+rVV10": 16.5, "r²SCAN": 16.9, "PBEsol": 17.5, "LDA": 16.6, "HSE06": 16.4}, {"member": "Ba", "r²SCAN+rVV10": 18.3, "r²SCAN": 19.0, "PBEsol": 19.5, "LDA": 18.3, "HSE06": 18.4}, {"member": "Be", "r²SCAN+rVV10": 15.8, "r²SCAN": 16.2, "PBEsol": 16.7, "LDA": 16.0, "HSE06": 15.6}, {"member": "Zn", "r²SCAN+rVV10": 16.9, "r²SCAN": 17.3, "PBEsol": 17.9, "LDA": 17.0, "HSE06": 16.8}, {"member": "Cd", "r²SCAN+rVV10": 17.2, "r²SCAN": 17.9, "PBEsol": 18.6, "LDA": 17.5, "HSE06": 17.0}, {"member": "Pb", "r²SCAN+rVV10": 19.4, "r²SCAN": 19.8, "PBEsol": 20.4, "LDA": 19.6, "HSE06": 19.1}, {"member": "Ni", "note": "Its own record lists a doubt. In PBEsol the monoclinic phase's gap is under 0.6 eV, where a functional's error in the gap can weigh heavily on the responses. In the monoclinic phase the DFT code warned of lower_energy_magnetic_state.", "r²SCAN+rVV10": 16.4, "r²SCAN": 16.8, "PBEsol": 17.5, "HSE06": 16.2}, {"member": "Co", "note": "Its own record lists a doubt. In LDA the monoclinic phase's gap is under 0.6 eV, where a functional's error in the gap can weigh heavily on the responses.", "r²SCAN+rVV10": 16.4, "r²SCAN": 16.7, "PBEsol": 17.4, "LDA": 16.8, "HSE06": 16.1}, {"member": "Mn", "r²SCAN+rVV10": 16.6, "r²SCAN": 17.0, "PBEsol": 17.8, "LDA": 17.0, "HSE06": 16.4}], "agreement": {"margin": 0.2, "all methods": {"on_each_member's_sign": {"agree": 11, "disagree": 0}, "on_each_pair's_order": {"agree": 41, "disagree": 0, "too_close_to_tell": 14}}, "r²SCAN against r²SCAN+rVV10": {"on_each_member's_sign": {"agree": 11, "disagree": 0}, "on_each_pair's_order": {"agree": 46, "disagree": 0, "too_close_to_tell": 9}, "mean_difference": 0.436, "mean_absolute_difference_as_percent_of_the_mean_size": 2.6, "mean_absolute_difference_in_changes_between_members_as_percent_of_their_mean_size": 11.6}, "PBEsol against r²SCAN+rVV10": {"on_each_member's_sign": {"agree": 11, "disagree": 0}, "on_each_pair's_order": {"agree": 44, "disagree": 0, "too_close_to_tell": 11}, "mean_difference": 1.05, "mean_absolute_difference_as_percent_of_the_mean_size": 6.1, "mean_absolute_difference_in_changes_between_members_as_percent_of_their_mean_size": 17.0}, "HSE06 against r²SCAN+rVV10": {"on_each_member's_sign": {"agree": 11, "disagree": 0}, "on_each_pair's_order": {"agree": 45, "disagree": 0, "too_close_to_tell": 10}, "mean_difference": -0.173, "mean_absolute_difference_as_percent_of_the_mean_size": 1.1, "mean_absolute_difference_in_changes_between_members_as_percent_of_their_mean_size": 10.0}, "LDA against r²SCAN+rVV10": {"on_each_member's_sign": {"agree": 10, "disagree": 0}, "on_each_pair's_order": {"agree": 36, "disagree": 0, "too_close_to_tell": 9}, "mean_difference": 0.17, "mean_absolute_difference_as_percent_of_the_mean_size": 1.1, "mean_absolute_difference_in_changes_between_members_as_percent_of_their_mean_size": 16.1}}}]}